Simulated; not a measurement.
{"formula": "VNiGa2", "space_group": "P4/mmm", "property": "orbital make-up of the electronic states", "method": {"name": "r²SCAN, with Löwdin's projections of the states", "program": "our DFT code", "known_error": "In our tests on 61 crystals, our DFT code and VASP agreed within 0.05 eV on a centre and 1 point on a share nine times in ten, but another choice of orbitals often changes a share by 10 to 60% of itself, and typically moves a centre by 0.1 eV, or by 0.3 for an early metal's d and 0.7 for a metal's p."}, "notes": ["Our DFT code projects the states on free atoms' orbitals, made orthogonal by Löwdin's method, and our own script averages over energy, so counts and shares are approximate.", "A shell's centre is the mean energy of the middle 80% of its filled states, over all its element's atoms, and its marks are the means around their 10% and 90% points. Its count includes its share of the bonds, so a formally empty shell has one too.", "Energies are from the Fermi level, and states are counted down to −12 eV, or −17 for V 3d, Ga 4s and Ga 4p. A shell may have gaps between its marks, so its centre is a mean and needn't be a level. Weight in a distant band can pull a mark far out, and the centre too.", "Densities of states are of both spins, and are converged to about 5%, except beside narrow peaks and in dips. Those at the Fermi level are averaged over about 0.1 eV, so beside a steep edge they take in its tail.", "The rest of the states lies in shells that aren't named, such as most elements' outer s, or in no orbital, as between the atoms. Most metals' empty p shells aren't projected on, so their neighbours' counts and shares take in part of that weight.", "The remaining notes are on the crystal's structure and ground state.", "r²SCAN can give a metal moments that are too large, or that the real one lacks, and can choose the wrong order."], "structure": {"cell": {"a": 3.8, "c": 3.595}, "sites": [["V", "1a", 0, 0, 0], ["Ni", "1c", 0.5, 0.5, 0], ["Ga", "2e", 0, 0.5, 0.5]], "relaxed_in": "r²SCAN", "starting_structure": "a calculated one from the Alexandria database"}, "values": {"filled_shells": {"V 3d": {"electrons_per_atom": 4.1, "centre_eV": -1.92, "lower_mark_eV": -4.9, "upper_mark_eV": -0.4}, "Ni 3d": {"electrons_per_atom": 8.8, "centre_eV": -2.15, "lower_mark_eV": -3.6, "upper_mark_eV": -1.0}, "Ga 4s": {"electrons_per_atom": 1.1, "centre_eV": -7.55, "lower_mark_eV": -10.6, "upper_mark_eV": -3.5}, "Ga 4p": {"electrons_per_atom": 2.4, "centre_eV": -4.28, "lower_mark_eV": -8.9, "upper_mark_eV": -1.3}}, "states_at_the_fermi_level_per_eV_per_atom": 0.52, "mean_states_per_eV_per_atom_in_ranges_from_the_fermi_level": {"−1.5 to 0 eV": 0.83, "−0.3 to 0 eV": 0.46, "0 to 0.3 eV": 0.59, "0 to 1.5 eV": 0.66}, "shares_at_the_fermi_level_percent": {"V 3d": 58, "Ni 3d": 29, "Ga 4p": 9, "Ga 4s": 2, "the rest": 2}, "states_at_the_fermi_level_per_eV_per_atom_of_its_element": {"V 3d": 1.22, "Ni 3d": 0.6, "Ga 4s": 0.021, "Ga 4p": 0.09}}, "ground_state": {"method": "r²SCAN", "program": "our DFT code", "energy_above_hull_meV_per_atom": 85, "magnetic_order": "antiferromagnetic"}, "notes_on_the_results": {"notes": ["Within 1.5 eV of the Fermi level the density of states, per eV and atom and averaged over about 0.1 eV, is highest (1.46) at −1.40 eV. Within 1.5 eV of the Fermi level it is lowest (0.42) at −0.20 eV."]}, "run_times": {"this_property": ["Our DFT code, r²SCAN single point with density of states (8 atoms, 405 k-points, 2,601-point k-mesh for the density of states, spin-polarised): 25 s on 16 vCPUs (Intel Xeon)."]}}